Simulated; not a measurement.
{"formula": "CeTiO3Br", "space_group": "C2/m", "property": "band gap and magnetic moments under pressure", "method": {"name": "r²SCAN+U (U = 1 eV on Ce and 1.4 eV on Ti), from cells of slightly less and more volume with the shape and atoms relaxed, at 0 K", "program": "dft", "known_error": "In our tests of r²SCAN on nine mostly stiff crystals without moments, the gap's dE/d ln V was on average 1.0 eV from the measured one and its dE/dP 7 meV per GPa, though a soft crystal's error per GPa can be many times that, and those tests say nothing of a magnet's slopes."}, "notes": ["The remaining notes are on the crystal's structure and ground state.", "In our tests on UO₂, CeO₂ and CeF₃, the gap in r²SCAN+U was about 1 to 3 eV too narrow (against the measured gaps in Chen and Kaltsoyannis, J. Phys. Chem. C 126, 11426, 2022; Lukens et al., Chemical Science, 2023; and Itoh et al., Journal of Luminescence, 2009).", "r²SCAN+U can choose the wrong magnetic order, or give one to a crystal that really has none."], "caution": "Some of these results are doubtful; see the notes after them.", "structure": {"cell": {"a": 9.847, "b": 4.016, "c": 10.891, "beta": 105.89}, "sites": [["Ce", "4i", 0.2222, 0, 0.2224], ["Ti", "4i", 0.3766, 0, 0.5579], ["O", "4i", 0.1695, 0, 0.4452], ["O", "4i", 0.344, 0, 0.7193], ["O", "4i", 0.4263, 0, 0.3884], ["Br", "4i", 0.1091, 0, 0.8997]], "relaxed_in": "r²SCAN+U (U = 1 eV on Ce and 1.4 eV on Ti)", "starting_structure": "a calculated one, made by putting other elements into a structure from the Materials Project or the Crystallography Open Database and relaxing it with the learned potential PET-OMat"}, "values": {"gap_slope_with_pressure_meV_per_GPa": null, "gap_slope_with_log_volume_eV": null, "least_direct_gap_slope_with_log_volume_eV": null, "log_moment_slope_with_log_volume": 0.03, "hydrostatic_bulk_modulus_GPa": 61.6}, "ground_state": {"method": "r²SCAN+U", "program": "dft", "energy_above_hull_meV_per_atom": 15, "band_gap_eV": 0.97, "magnetic_order": "ferromagnetic", "kind_of_order_is_decided_in_this_method": false}, "notes_on_the_results": {"notes": ["With 2% less and more volume (steps of 0.02 in ln V), and the shape and atoms relaxed, in the same magnetic order, the pressure changes by +1.41 and −1.05 GPa, which is a bulk modulus of 61.6 GPa. Each 1% of volume changes a by 0.00%, b by 0.21% and c by 0.71%, and the angles too.", "The r²SCAN+U gap changes by −54 meV when squeezed and by +45 meV when stretched. Those make no single slope. The squeezed side alone gives a dE/d ln V of 2.70 eV and the stretched side 2.26, and neither counts as a result.", "The least direct gap changes by −58 meV when squeezed and by +49 meV when stretched. Those make no single slope. The squeezed side alone gives a dE/d ln V of 2.89 eV and the stretched side 2.47, and neither counts as a result.", "The integral of the spin density's size, which is 0.18 μB per atom, changes by −0.06% when squeezed and by +0.05% when stretched, so d ln m/d ln V is 0.03. The net moment doesn't change.", "Its elastic constants didn't settle whether the structure is mechanically stable, and these results are for it with its symmetry kept.", "The remaining notes are on the crystal's structure and ground state.", "The magnetic order is undecided, since the lowest states are too close to rank with confidence."]}, "run_times": {"this_property": ["r²SCAN+U relaxation in a fixed cell, 9 runs (12 atoms, 200 k-points, spin-polarised): from 56 s (1 step) to 4.7 min (7 steps) on 16 vCPUs, summing to 20 min.", "r²SCAN+U single point with band energies, 3 runs (12 atoms, 200 k-points, bands at 56 k-points, spin-polarised): 25 to 45 s each on 16 vCPUs, summing to 1.8 min.", "Together these used 5.7 vCPU-hours."]}}